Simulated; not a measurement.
{"formula": "KZnScS3", "space_group": "Cmcm", "property": "band gap", "method": {"name": "HSE06, without phonons or spin–orbit coupling, but for the values that name the coupling", "program": "dft", "known_error": "In our tests on 150 semiconductors to which it gave 1 to 4 eV, HSE06 missed the measured gap by 0.3 eV on average, and was up to about 1 eV too narrow in ionic ones."}, "notes": ["Coordinates of k are in the reciprocal axes of the conventional cell."], "structure": {"cell": {"a": 3.814, "b": 14.147, "c": 10.071}, "sites": [["K", "4c", 0, 0.2557, 0.25], ["Zn", "4c", 0, 0.5367, 0.25], ["Sc", "4a", 0, 0, 0], ["S", "4c", 0, 0.9384, 0.25], ["S", "8f", 0, 0.3807, 0.5552]], "relaxed_in": "r²SCAN", "starting_structure": "a calculated one from the Alexandria database"}, "values": {"band_gap_eV": 3.17, "gap_type": "indirect", "valence_top_at": "Γ", "conduction_bottom_at": "zone-boundary point k = (0, 1, 0)", "least_direct_gap_eV": 3.26, "least_direct_gap_at": "zone-boundary point k = (0, 1, 0)", "band_gap_with_spin_orbit_eV": 3.16}, "ground_state": {"method": "r²SCAN", "program": "dft", "energy_above_hull_meV_per_atom": 20, "band_gap_eV": 2.43, "magnetic_order": "none"}, "notes_on_the_results": {"notes": ["The gap with spin–orbit coupling is HSE06's, less the 0.01 eV that the coupling takes from the gap in r²SCAN on this structure."]}, "run_times": {"this_property": ["HSE06 single point with band energies (12 atoms, 48 k-points, bands at 3 k-points): 47 s on 16 vCPUs (Intel Xeon).", "r²SCAN+SOC single point with band energies (12 atoms, 48 k-points, with a search for the band edges over many further k-points): 10 s on 16 vCPUs (Intel Xeon).", "Together these used 15 vCPU-minutes.", "Of these, the runs added for a study of the band edges with spin–orbit coupling (methods run: r²SCAN+SOC) used 2.7 vCPU-minutes.", "A calculation may also rest on runs that weren't added for it."]}}